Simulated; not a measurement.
{"material": "amorphous Hf₀.₈Y₀.₂O₁.₃₈N₀.₃₅ on GaN", "family": "amorphous insulators on GaN and silicon carbide", "design": {"channel": "GaN", "host": "Hf", "guest": "Y", "share": 0.2, "nitrogen": 0.2}, "what": "one cell of amorphous Hf₀.₈Y₀.₂O₁.₃₈N₀.₃₅", "formula": "Hf30Y7N13O51", "method": "Quenched from the melt with the learned potential PET-MAD, which also gave the vibrations, and relaxed with its cell in r²SCAN (our DFT code). The gap with vibrations is from one snapshot, so its difference from the gap at rest is noisy. A gap is at Γ. It passes over one filled level for every 20 anions, and up to as many empty ones that are spread over fewer than ten atoms. The optical permittivity is from r²SCAN in VASP.", "check_against_measurements": {"summary": "Barriers for holes were compared with 18 photoemission values from three groups, mostly of simple oxides on GaN. A change of insulator within one group's values was 0.63 eV off, against 1.03 eV for predicting no change, but among the metal oxides alone it was hardly better than predicting no change. Barriers for electrons failed the same check (1.6 eV off, no better than no change), and oxynitrides, the interface's own dipole and the other properties are unchecked.", "properties": {"barrier for holes": {"bar": "missed, with an error in a change of 0.63 eV, where 0.5 was allowed and predicting no change gives 1.03", "least_change_taken_as_resolved": "0.65 eV"}}, "failed": {"barrier for electrons": "an error in a change of 1.63 eV, against a bar of 0.50 and 1.60 for predicting no change"}}, "known_limit": "Against 12 measured cases on GaN and SiC, ten of this method's conduction edges were within about 0.8 eV, as often high as low. MgO's was about 3 eV too low, and that of an oxide of Al and Ti 1.5 eV too high. So a change in the barrier for electrons between insulators was no better than predicting none.", "caveats": ["By our own rule, a cell is partly crystallised if its cations' strongest Bragg peak is over half a perfect crystal's. Glassy ones have 0.15 to 0.4 of it, and some lie between.", "The hybrid's gaps of these glasses can miss those of real films by about 2 eV either way. Silica's is 9.9 eV against a measured 8.9 (Afanas'ev and Stesmans, 2000), and MgO's barriers on GaN are 2.3 eV for holes and 0.1 for electrons, against a measured 1.2 and 2.8 (Supardan and colleagues, 2019)."], "quench_ps": 13.8, "partly_crystallised": false, "density_g_cm3": 8.446, "optical_permittivity_zz": 4.652, "gap_ev": {"r2scan": 3.238, "hse06": 4.041, "dielectric_dependent_pbe0": 4.513, "dielectric_dependent_pbe0_with_vibrations": 4.386}, "cations": {"Hf": {"anions_around": 5.933, "median_bond_angstrom": 2.114}, "Y": {"anions_around": 6.429, "median_bond_angstrom": 2.317}}, "largest_force_left_ev_angstrom": 0.05, "structure_from_learned_potential": {"lattice_angstrom": [[11.097, 0.0, 0.0], [0.0, 11.097, 0.0], [0.0, 0.0, 11.097]], "sites_fractional": [["Hf", 0.5308, 0.9735, 0.4928], ["Hf", 0.7077, 0.1918, 0.4832], ["Hf", 0.6702, 0.4824, 0.4096], ["O", 0.6512, 0.3157, 0.3407], ["Hf", 0.7367, 0.9646, 0.7327], ["O", 0.6494, 0.0742, 0.3346], ["N", 0.4083, 0.965, 0.3504], ["Hf", 0.7933, 0.8792, 0.4037], ["O", 0.7293, 0.3633, 0.5496], ["O", 0.5327, 0.5819, 0.7398], ["O", 0.6296, 0.5799, 0.2513], ["Hf", 0.7563, 0.8831, 0.0541], ["O", 0.0294, 0.7018, 0.2621], ["N", 0.0458, 0.7933, 0.792], ["N", 0.1897, 0.2001, 0.3387], ["Hf", 0.2472, 0.3691, 0.2654], ["O", 0.0958, 0.0327, 0.1278], ["Hf", 0.4144, 0.46, 0.8312], ["Hf", 0.566, 0.6849, 0.5904], ["Hf", 0.8163, 0.4712, 0.672], ["Y", 0.5165, 0.74, 0.2614], ["Y", 0.8862, 0.3823, 0.9705], ["O", 0.6141, 0.8065, 0.4253], ["O", 0.178, 0.5197, 0.3771], ["O", 0.819, 0.0711, 0.8844], ["O", 0.1304, 0.0669, 0.8654], ["O", 0.9207, 0.2461, 0.122], ["Y", 0.9213, 0.6915, 0.9099], ["Hf", 0.4678, 0.9051, 0.7804], ["O", 0.5766, 0.0403, 0.8224], ["Y", 0.6159, 0.2333, 0.814], ["Hf", 0.1665, 0.4706, 0.9836], ["Hf", 0.1145, 0.895, 0.9241], ["O", 0.3816, 0.7216, 0.5795], ["O", 0.3747, 0.7127, 0.1357], ["N", 0.3621, 0.0864, 0.1204], ["Hf", 0.5215, 0.047, 0.2015], ["Hf", 0.0042, 0.8748, 0.2104], ["O", 0.3529, 0.3819, 0.4352], ["Hf", 0.3376, 0.7422, 0.9637], ["O", 0.9124, 0.9929, 0.6734], ["N", 0.9437, 0.8834, 0.027], ["Hf", 0.0182, 0.8456, 0.6219], ["O", 0.7308, 0.151, 0.6718], ["O", 0.2493, 0.2087, 0.6605], ["O", 0.5061, 0.5571, 0.4622], ["O", 0.5235, 0.1601, 0.5205], ["Y", 0.0348, 0.1346, 0.4525], ["Hf", 0.2468, 0.0479, 0.2509], ["O", 0.9507, 0.5514, 0.0556], ["O", 0.9933, 0.2329, 0.9016], ["N", 0.7386, 0.4033, 0.1152], ["O", 0.1971, 0.5254, 0.1543], ["O", 0.7981, 0.0534, 0.1277], ["Hf", 0.8002, 0.5668, 0.171], ["O", 0.4824, 0.3333, 0.7013], ["O", 0.4641, 0.306, 0.9415], ["Hf", 0.3207, 0.5617, 0.4907], ["Hf", 0.9488, 0.0968, 0.025], ["N", 0.3822, 0.9698, 0.6115], ["O", 0.8905, 0.7711, 0.5079], ["O", 0.9873, 0.4878, 0.611], ["O", 0.3332, 0.703, 0.3617], ["N", 0.2946, 0.5757, 0.9086], ["O", 0.8588, 0.2012, 0.3814], ["O", 0.5889, 0.8935, 0.1431], ["O", 0.7215, 0.5899, 0.5586], ["Hf", 0.6308, 0.6613, 0.8854], ["N", 0.1401, 0.9711, 0.5594], ["Hf", 0.3881, 0.269, 0.5655], ["Hf", 0.5492, 0.3788, 0.0955], ["O", 0.9475, 0.9702, 0.3574], ["Hf", 0.2329, 0.03, 0.7016], ["N", 0.2907, 0.896, 0.8467], ["Hf", 0.2118, 0.687, 0.2252], ["O", 0.7389, 0.6884, 0.0416], ["O", 0.7892, 0.5943, 0.8038], ["O", 0.7545, 0.833, 0.8691], ["Hf", 0.2757, 0.8523, 0.4791], ["O", 0.0186, 0.245, 0.6309], ["O", 0.8417, 0.5242, 0.3441], ["Hf", 0.1222, 0.3832, 0.7076], ["O", 0.7232, 0.9963, 0.5264], ["O", 0.1403, 0.7277, 0.5251], ["O", 0.1915, 0.3149, 0.0868], ["N", 0.6037, 0.8474, 0.6653], ["O", 0.1689, 0.7802, 0.0601], ["O", 0.0398, 0.4743, 0.8475], ["N", 0.506, 0.784, 0.9135], ["Hf", 0.8996, 0.1815, 0.7545], ["O", 0.2425, 0.352, 0.8531], ["O", 0.2691, 0.469, 0.644], ["Hf", 0.765, 0.2236, 0.2138], ["O", 0.1792, 0.878, 0.3012], ["O", 0.5464, 0.5152, 0.9626], ["N", 0.794, 0.3356, 0.7977], ["Y", 0.0011, 0.6026, 0.4391], ["O", 0.6002, 0.1999, 0.122], ["O", 0.4118, 0.391, 0.202], ["Y", 0.2756, 0.1873, 0.9729], ["O", 0.8144, 0.8171, 0.2305]]}, "structure_after_r2scan": {"lattice_angstrom": [[11.268, -0.103, 0.15], [-0.103, 11.055, 0.379], [0.15, 0.379, 11.025]], "sites_fractional": [["Hf", 0.5137, 0.9847, 0.479], ["Hf", 0.6964, 0.1937, 0.4711], ["Hf", 0.6619, 0.4827, 0.4079], ["O", 0.656, 0.3216, 0.3338], ["Hf", 0.7437, 0.9624, 0.7339], ["O", 0.613, 0.0935, 0.334], ["N", 0.3916, 0.9765, 0.3446], ["Hf", 0.7951, 0.8648, 0.4478], ["O", 0.6892, 0.3615, 0.5636], ["O", 0.5971, 0.5572, 0.7395], ["O", 0.6428, 0.5923, 0.2534], ["Hf", 0.7629, 0.8825, 0.0793], ["O", 0.029, 0.6978, 0.272], ["N", 0.0716, 0.8379, 0.7935], ["N", 0.1984, 0.2066, 0.3464], ["Hf", 0.2626, 0.372, 0.2532], ["O", 0.0723, 0.047, 0.1662], ["Hf", 0.4244, 0.4875, 0.8116], ["Hf", 0.5595, 0.6775, 0.5944], ["Hf", 0.7763, 0.492, 0.6822], ["Y", 0.5193, 0.734, 0.2789], ["Y", 0.8832, 0.4083, 0.9536], ["O", 0.5941, 0.8143, 0.4448], ["O", 0.1854, 0.5233, 0.3707], ["O", 0.8626, 0.0693, 0.858], ["O", 0.1245, 0.0811, 0.9241], ["O", 0.9186, 0.2572, 0.0955], ["Y", 0.9352, 0.7093, 0.9191], ["Hf", 0.4791, 0.902, 0.787], ["O", 0.5824, 0.0461, 0.7977], ["Y", 0.5929, 0.2475, 0.7434], ["Hf", 0.1758, 0.4787, 0.9786], ["Hf", 0.1295, 0.9017, 0.9505], ["O", 0.391, 0.6101, 0.6521], ["O", 0.3771, 0.7014, 0.1611], ["N", 0.3558, 0.0939, 0.109], ["Hf", 0.5131, 0.0537, 0.189], ["Hf", 0.9954, 0.8768, 0.2343], ["O", 0.3692, 0.3857, 0.4143], ["Hf", 0.3502, 0.7386, 0.9864], ["O", 0.8742, 0.9193, 0.6221], ["N", 0.9539, 0.8863, 0.0453], ["Hf", 0.0272, 0.824, 0.6165], ["O", 0.7515, 0.1492, 0.6525], ["O", 0.2806, 0.1565, 0.7028], ["O", 0.5056, 0.5735, 0.4484], ["O", 0.508, 0.1629, 0.5469], ["Y", 0.028, 0.1354, 0.4497], ["Hf", 0.2393, 0.0605, 0.2448], ["O", 0.9533, 0.5588, 0.0596], ["O", 0.0047, 0.2779, 0.8633], ["N", 0.7383, 0.4092, 0.107], ["O", 0.1978, 0.5255, 0.1513], ["O", 0.8009, 0.0592, 0.118], ["Hf", 0.8061, 0.5621, 0.1731], ["O", 0.4455, 0.362, 0.6672], ["O", 0.4765, 0.3161, 0.9054], ["Hf", 0.324, 0.5426, 0.4944], ["Hf", 0.9617, 0.1047, 0.0188], ["N", 0.3784, 0.9151, 0.6084], ["O", 0.9071, 0.7351, 0.5067], ["O", 0.9509, 0.4758, 0.6289], ["O", 0.3331, 0.7072, 0.3873], ["N", 0.3113, 0.5848, 0.9123], ["O", 0.8492, 0.1973, 0.3713], ["O", 0.5905, 0.899, 0.1524], ["O", 0.7138, 0.6035, 0.5376], ["Hf", 0.6478, 0.6858, 0.8791], ["N", 0.135, 0.9634, 0.5496], ["Hf", 0.3541, 0.2659, 0.5606], ["Hf", 0.5555, 0.3794, 0.0626], ["O", 0.9367, 0.9643, 0.3817], ["Hf", 0.234, 0.9839, 0.7052], ["N", 0.3039, 0.906, 0.8675], ["Hf", 0.2087, 0.6771, 0.2418], ["O", 0.7517, 0.6939, 0.0463], ["O", 0.8133, 0.5994, 0.8202], ["O", 0.7677, 0.8492, 0.8859], ["Hf", 0.2632, 0.857, 0.4626], ["O", 0.0213, 0.2369, 0.6218], ["O", 0.8415, 0.507, 0.3488], ["Hf", 0.0953, 0.3888, 0.7226], ["O", 0.694, 0.9989, 0.5222], ["O", 0.1475, 0.7114, 0.5347], ["O", 0.2088, 0.3163, 0.0752], ["N", 0.6213, 0.8108, 0.705], ["O", 0.1782, 0.767, 0.0677], ["O", 0.0512, 0.5145, 0.8485], ["N", 0.5146, 0.7906, 0.9315], ["Hf", 0.885, 0.2134, 0.7454], ["O", 0.2445, 0.3775, 0.836], ["O", 0.2228, 0.4094, 0.5946], ["Hf", 0.7636, 0.2308, 0.1979], ["O", 0.1763, 0.8765, 0.2972], ["O", 0.5483, 0.5351, 0.9566], ["N", 0.7664, 0.3402, 0.8026], ["Y", 0.9984, 0.5782, 0.444], ["O", 0.6062, 0.2009, 0.1073], ["O", 0.4236, 0.387, 0.1768], ["Y", 0.2901, 0.2, 0.9428], ["O", 0.8095, 0.8238, 0.259]]}, "run_times": ["r²SCAN and HSE06 on the channel's crystal in our DFT code (4 atoms): 11 s on 16 vCPUs (Intel Xeon).", "melt, quench and vibrations of the glass with PET-MAD, 6 runs (101 atoms): 1,137 to 1,659 s each on 4 vCPUs (AMD EPYC, Intel Xeon).", "r²SCAN relaxation of the glass in our DFT code, 6 runs (101 atoms): 248 to 1,466 s each on 16 vCPUs (Intel Xeon).", "levels of the glass in our DFT code, once with HSE06 and twice with dielectric-dependent PBE0, 6 runs (101 atoms): 626 to 1,851 s each on 16 vCPUs (Intel Xeon).", "melt and quench of the insulator on the channel with PET-MAD, 10 runs (285 atoms): 1,179 to 1,441 s each on 16 vCPUs (AMD EPYC, Intel Xeon).", "r²SCAN relaxation of the stack in our DFT code, 10 runs (375 atoms): 516 to 1,378 s each on 16 vCPUs (Intel Xeon)."]}